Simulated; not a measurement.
{"formula": "Sr2PrPaBi4", "space_group": "P2/m", "property": "band gap", "method": {"name": "HSE06, without phonons or spin–orbit coupling", "program": "our DFT code", "known_error": "We have no test on a narrow gap among heavy atoms with 4f electrons in the core, and in our tests on 56 compounds of Tl, Pb or Bi, HSE06 without spin–orbit coupling missed the measured gap by 0.5 eV on average, and was usually too wide."}, "notes": ["Spin–orbit coupling, which is left out, may narrow or close this gap.", "In our tests on 266 insulators with bismuth, it took 0.45 eV off the gap in the median, and up to 1.7.", "Real 4f levels can lie within the gap, and absorb light below it.", "The gap with spin–orbit coupling isn't calculated, since our PAW files with 4f electrons in the core are only scalar-relativistic.", "The remaining notes are on the crystal's structure and ground state.", "Few compounds of Pa have been made, so a missing competing phase is likelier than usual.", "Pr is calculated as trivalent, with its 4f electrons held in the core, so their moment and levels are left out. Its PAW file is pslibrary's, regenerated with an added f projector that was set by agreement with VASP."], "caution": "The crystal's structure or ground state is in some doubt; see the notes after the results.", "structure": {"cell": {"a": 8.004, "b": 4.648, "c": 8.131, "beta": 109.1}, "sites": [["Sr", "1a", 0, 0, 0], ["Sr", "1e", 0.5, 0.5, 0], ["Pr", "1f", 0, 0.5, 0.5], ["Pa", "1g", 0.5, 0, 0.5], ["Bi", "2m", 0.2565, 0, 0.7301], ["Bi", "2n", 0.269, 0.5, 0.275]], "relaxed_in": "r²SCAN+rVV10", "starting_structure": "a calculated one from the Alexandria database"}, "values": {"band_gap_eV": 0.36, "gap_type": "direct", "valence_top_at": "Γ", "conduction_bottom_at": "Γ", "least_direct_gap_eV": 0.36, "band_gap_with_spin_orbit_eV": null}, "ground_state": {"method": "r²SCAN+rVV10", "program": "our DFT code", "energy_above_hull_meV_per_atom": 12, "band_gap_eV": 0.34, "magnetic_order_without_4f_moments": "none"}, "notes_on_the_results": {"notes": ["The remaining notes are on the crystal's structure and ground state.", "A further run in VASP shows that spin–orbit coupling may open, close or invert a gap in the ground state."]}, "run_times": {"this_property": ["Our DFT code, HSE06 single point with band energies (8 atoms, 54 k-points, bands at 7 k-points): 4.9 min on 16 vCPUs (Intel Xeon)."]}}